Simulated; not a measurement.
{"formula": "C2H9BKN", "space_group": "P2_1/c", "property": "refractive index and optical absorption", "method": {"name": "r²SCAN+rVV10 by independent particles, moved to HSE06's gap, without excitons, local fields, phonons or spin–orbit coupling", "program": "dft", "known_error": "In our tests on 54 crystals with direct gaps over 1.2 eV, it missed the refractive index measured below the gap by 3% on average, while Abbe numbers were about a quarter too high, and absorption near the edge was often only half the measured."}, "notes": ["Local fields would lower the index and the absorption most for light polarised perpendicular to its layers. In our tests on four layered semiconductors, that index less the one within the layers was 0.2 to 0.6 too high, so a large birefringence may be half the real one, and a small one many times too small or of the wrong sign.", "The remaining notes are on the crystal's structure and ground state.", "The gap in r²SCAN+rVV10 is typically 20 to 30% too narrow, by our tests."], "values": {"refractive_index_at_long_wavelengths": 1.56, "electronic_permittivity": 2.44, "refractive_index_at_589_nm": 1.58, "refractive_index_at_589_nm_by_polarisation": {"at 16° from a": 1.56, "at 22° from c": 1.58, "along b": 1.59}, "birefringence_at_long_wavelengths": 0.023, "birefringence_at_589_nm": 0.027, "abbe_number": 47, "onset_of_direct_absorption_at_1_per_μm_eV": 5.23, "onset_above_band_gap_eV": 0.21, "onset_of_direct_absorption_at_10_per_μm_eV": 5.77, "direct_absorption_at_589_nm_per_μm": 0, "efficiency_of_an_ideal_solar_cell_0.5_μm_thick_by_direct_absorption_percent": 0.0}, "structure": {"cell": {"a": 10.645, "b": 5.347, "c": 9.373, "beta": 95.32}, "sites": [["K", "4e", 0.1387, 0.0264, 0.1841], ["B", "4e", 0.1524, 0.4984, 0.3454], ["C", "4e", 0.3493, 0.1884, 0.9624], ["C", "4e", 0.3632, 0.5868, 0.2664], ["N", "4e", 0.2856, 0.0976, 0.8294], ["H", "4e", 0.092, 0.1617, 0.905], ["H", "4e", 0.0971, 0.5396, 0.2257], ["H", "4e", 0.1509, 0.6958, 0.4172], ["H", "4e", 0.2925, 0.1671, 0.5081], ["H", "4e", 0.3201, 0.6427, 0.1606], ["H", "4e", 0.3679, 0.039, 0.0438], ["H", "4e", 0.377, 0.7578, 0.3333], ["H", "4e", 0.4413, 0.2296, 0.4459], ["H", "4e", 0.4572, 0.5125, 0.2519]], "relaxed_in": "r²SCAN+rVV10", "starting_structure": "a measured one from the Crystallography Open Database"}, "ground_state": {"method": "r²SCAN+rVV10", "program": "dft", "energy_above_hull_meV_per_atom": 138, "magnetic_order": "none"}, "notes_on_the_results": {"notes": ["Every transition is moved up by 0.97 eV, which makes the least direct gap 5.12 eV, as in HSE06. The band gap in HSE06 is 5.02 eV, and without phonons nothing is absorbed between the two.", "The transition across r²SCAN+rVV10's least direct gap, at Γ, is forbidden or nearly so: its Kane energy 2|p|²/m is under 0.01 eV. No transition at that point up to 3.0 eV higher has a mean Kane energy of 1 eV.", "Some polarisation reaches 1 per μm at 5.17 eV, and at 5.60 eV all of them do, a spread of 0.43 eV. The first polarisation lies along b and the last at 6° from a, 90° apart.", "Up to 12 eV, the mean ε₂, smoothed, has peaks of 0.60 at 5.8 eV, 0.97 at 7.0 eV, 1.6 at 8.5 eV and 2.5 at 10.7 eV.", "The onsets share the error of HSE06's gap. In our tests on crystals other than halides to which it gave 4 to 6 eV, HSE06 missed 14 measured band gaps by 0.4 eV on average, nearly always too narrow, and 28 edges of absorption by as much, either way.", "The remaining notes are on the crystal's structure and ground state.", "Its volume ends 7% smaller than in the measured structure from which it began. The calculation leaves out thermal and zero-point expansion."]}, "run_times": {"this_property": ["HSE06 single point with band energies (56 atoms, 12 k-points, bands at 6 k-points): 27 s on 16 vCPUs (AMD EPYC).", "r²SCAN+rVV10 single point with independent-particle optics, 2 runs (56 atoms, 36 k-points): 20 s (1 k-point for the optics, 84 empty bands) and 2.8 min (132 empty bands) on 16 vCPUs (AMD EPYC).", "Together these used 57 vCPU-minutes."]}}